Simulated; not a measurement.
{"formula": "Y2Ni15Ga2", "space_group": "R-3m", "property": "orbital make-up of the electronic states", "method": {"name": "r²SCAN, with Löwdin's projections of the states", "program": "our DFT code", "known_error": "In our tests on 61 crystals, our DFT code and VASP agreed within 0.05 eV on a centre and 1 point on a share nine times in ten, but another choice of orbitals often changes a share by 10 to 60% of itself, and typically moves a centre by 0.1 eV, or by 0.3 for an early metal's d and 0.7 for a metal's p."}, "notes": ["Our DFT code projects the states on free atoms' orbitals, made orthogonal by Löwdin's method, and our own script averages over energy, so counts and shares are approximate.", "A shell's centre is the mean energy of the middle 80% of its filled states, over all its element's atoms, and its marks are the means around their 10% and 90% points. Its count includes its share of the bonds, so a formally empty shell has one too.", "Energies are from the Fermi level, and states are counted down to −12 eV, or −17 for Y 4d, Ga 4s and Ga 4p. A shell may have gaps between its marks, so its centre is a mean and needn't be a level. Weight in a distant band can pull a mark far out, and the centre too.", "Densities of states are of both spins, and are converged to about 5%, except beside narrow peaks and in dips. Those at the Fermi level are averaged over about 0.1 eV, so beside a steep edge they take in its tail.", "The rest of the states lies in shells that aren't named, such as most elements' outer s, or in no orbital, as between the atoms. Most metals' empty p shells aren't projected on, so their neighbours' counts and shares take in part of that weight.", "The d shell of Y is wide enough to take in part of the neighbours' states, so its weight in the filled states and at the Fermi level can be too high.", "The remaining notes are on the crystal's structure and ground state.", "r²SCAN can give a metal moments that are too large, or that the real one lacks, and can choose the wrong order."], "structure": {"cell": {"a": 8.261, "c": 12.124}, "sites": [["Y", "6c", 0, 0, 0.3493], ["Ni", "9d", 0.5, 0, 0.5], ["Ni", "18f", 0.2966, 0, 0], ["Ni", "18h", 0.1658, 0.8342, 0.1785], ["Ga", "6c", 0, 0, 0.1034]], "relaxed_in": "r²SCAN", "starting_structure": "a calculated one from the Alexandria database"}, "values": {"filled_shells": {"Y 4d": {"electrons_per_atom": 2.3, "centre_eV": -2.81, "lower_mark_eV": -5.2, "upper_mark_eV": -0.8}, "Ni 3d": {"electrons_per_atom": 8.8, "centre_eV": -2.06, "lower_mark_eV": -3.8, "upper_mark_eV": -0.6}, "Ga 4s": {"electrons_per_atom": 1.3, "centre_eV": -7.55, "lower_mark_eV": -10.0, "upper_mark_eV": -2.0}, "Ga 4p": {"electrons_per_atom": 2.5, "centre_eV": -4.54, "lower_mark_eV": -7.4, "upper_mark_eV": -1.6}}, "states_at_the_fermi_level_per_eV_per_atom": 0.85, "mean_states_per_eV_per_atom_in_ranges_from_the_fermi_level": {"−1.5 to 0 eV": 1.82, "−0.3 to 0 eV": 0.96, "0 to 0.3 eV": 0.89, "0 to 1.5 eV": 0.61}, "shares_at_the_fermi_level_percent": {"Ni 3d": 83, "Y 4d": 4, "Ga 4p": 4, "Ga 4s": 1, "the rest": 9}, "states_at_the_fermi_level_per_eV_per_atom_of_its_element": {"Y 4d": 0.33, "Ni 3d": 0.89, "Ga 4s": 0.088, "Ga 4p": 0.29}}, "ground_state": {"method": "r²SCAN", "program": "our DFT code", "energy_above_hull_meV_per_atom": 64, "magnetic_order": "ferromagnetic"}, "notes_on_the_results": {"notes": ["Within 1.5 eV of the Fermi level the density of states, per eV and atom and averaged over about 0.1 eV, is highest (2.74) at −1.00 eV. Within 1.5 eV of the Fermi level it is lowest (0.42) at +0.75 eV."]}, "run_times": {"this_property": ["Our DFT code, r²SCAN single point with density of states (19 atoms, 6×6×6 k-mesh, 11×11×11 k-mesh for the density of states, spin-polarised): 2.1 min on 16 vCPUs (Intel Xeon)."]}}